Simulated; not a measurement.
{"formula": "Y2InSn", "space_group": "P2_1/m", "property": "Mössbauer parameters", "of": {"nucleus": "119Sn"}, "method": {"name": "r²SCAN", "program": "dft", "known_error": "In our tests its isomer shifts missed 27 measured ones by 0.12 mm/s on average, and its splittings were typically a quarter off, and too large for tin(II)."}, "notes": ["The parameters are for atoms at rest. Velocities are for the γ ray of 23.87 keV. The splitting has the sign of eQVzz, for the excited level's tabulated quadrupole moment Q of −132 mb (Stone, IAEA, INDC(NDS)-0833, 2021).", "The isomer shift is against CaSnO₃ or SnO₂, from the density at the nucleus by a straight line that is fitted to the measured shifts of 27 sites. How well it ranks similar crystals hasn't been tested.", "Spin–orbit coupling is left out, which can move the gradients at and beside In and Sn. In our tests it moved some heavy elements' by next to nothing, and Bi's in Bi₂Se₃ by over half."], "values": {"sites": {"Sn": {"isomer_shift_mm_per_s": 1.81, "quadrupole_splitting_mm_per_s": 0.67, "Vzz_1e21_V_per_m2": -8.06, "asymmetry": 0.17, "Vzz_axis": "at 89° to its shortest bond (to In)"}}}, "structure": {"cell": {"a": 6.138, "b": 4.293, "c": 8.901, "beta": 107.9}, "sites": [["Y", "2e", 0.2005, 0.25, 0.4294], ["Y", "2e", 0.7059, 0.25, 0.9333], ["In", "2e", 0.6164, 0.25, 0.2953], ["Sn", "2e", 0.1219, 0.25, 0.7944]], "relaxed_in": "r²SCAN", "starting_structure": "a calculated one from the Alexandria database"}, "ground_state": {"method": "r²SCAN", "program": "dft", "energy_above_hull_meV_per_atom": 19, "magnetic_order": "none"}, "notes_on_the_results": {"notes": ["By Löwdin's projections, Sn's valence shell holds 1.30 s and 3.12 p electrons, of which the p orbital along the axis of Vzz holds 1.13 electrons, and the two across it 1.00 each on average. These counts move charge from anions to cations, so they compare only between sites with like neighbours, and to about 0.03 electron. In our tests an imbalance of under 0.2 electron followed the gradient poorly. In a few test crystals an s electron was worth about +3.6 mm/s of shift, and a p electron −0.4."]}, "run_times": {"this_property": ["r²SCAN single point with electric field gradients, 2 runs (8 atoms): 14 s (864 k-points) and 29 s (1,760 k-points) on 16 vCPUs (AMD EPYC).", "r²SCAN single point (8 atoms, 384 k-points): 14 s on 16 vCPUs (AMD EPYC).", "Together these used 15 vCPU-minutes."]}}